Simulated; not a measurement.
{"formula": "CsMn(NO2)3", "space_group": "R3", "property": "band gap", "method": {"name": "HSE06, without phonons or spin–orbit coupling", "program": "dft"}, "notes": ["Whether the gap is direct is judged in the zone of the magnetic cell, which is twice as large as the crystal's primitive cell and folds its bands.", "The nitrite ion also absorbs light near 3.5 eV, by an excitation within the ion, which a band gap leaves out (in water at 354 nm: Holliman et al., 2017, Sci. Rep. 7, 11105).", "Excitations within a partly filled d shell can absorb light far below this gap.", "The remaining notes are on the crystal's structure and ground state.", "r²SCAN+U can choose the wrong magnetic order, or give one to a crystal that really has none."], "structure": {"cell": {"a": 7.605, "c": 9.173}, "sites": [["Cs", "3a", 0, 0, 0], ["Mn", "3a", 0, 0, 0.4603], ["N", "9b", 0.1851, 0.3907, 0.3014], ["O", "9b", 0.0142, 0.2307, 0.2921], ["O", "9b", 0.1, 0.7064, 0.4029]], "relaxed_in": "r²SCAN+U (U = 1.7 eV on Mn)", "starting_structure": "a calculated one from the Open Quantum Materials Database"}, "values": {"band_gap_eV": 4.06, "gap_type": "indirect", "least_direct_gap_eV": 4.13, "sizes_of_the_largest_moments_within_atomic_spheres_μB": {"Mn": 4.39}}, "ground_state": {"method": "r²SCAN+U", "program": "dft", "energy_above_hull_meV_per_atom": 201, "band_gap_eV": 2.66, "magnetic_order": "antiferromagnetic"}, "notes_on_the_results": {"on_the_method": {"known_error": "We have no test on such salts of divalent manganese, and in our tests on ten ionic halides without moments, to which it gave 4 to 6 eV, HSE06 was 1.1 to 2.6 eV narrower than the measured band gap."}}, "run_times": {"this_property": ["HSE06 single point with band energies (22 atoms, 3×3×3 k-mesh, bands at 4 k-points, spin-polarised): 2.0 min on 16 vCPUs (Intel Xeon)."]}}